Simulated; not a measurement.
{"formula": "Mn4PdS8", "space_group": "C2/m", "property": "plasma frequency and Fermi velocity", "method": {"name": "r²SCAN", "program": "The DFT code and BoltzTraP2 26.3.1", "known_error": "In our tests on 28 metals, its plasma frequencies missed the measured ones by 13% in the median and were mostly too high, most of all in the magnets Fe and FeSn, at 1.7 and 2.6 times the measured."}, "notes": ["BoltzTraP2 interpolated the bands from 1902 irreducible k-points. The sums over the Fermi surface are at 300 K, without spin–orbit coupling, averaged over magnetic domains. The plasma frequency is Drude's, unscreened. All electrons are taken to have one mean free path λ, which isn't calculated. Correlations that make electrons heavier are left out.", "These are the figures of the magnetic order that is given, and can change much with that order.", "The remaining notes are on the crystal's structure and ground state.", "Without a U, r²SCAN can turn an insulating sulfide or selenide with moments into a metal, as r²SCAN did GaV₄S₈ in our tests, though most such metals had no gap in HSE06 either.", "r²SCAN can give a metal moments that are too large, or that the real one lacks, and can choose the wrong order."], "caution": "The crystal's structure or ground state is in some doubt; see the notes after the results.", "values": {"plasma_frequency_eV": 1.61, "rms_fermi_velocity_1e5_m_per_s": 2.37, "resistivity_times_mean_free_path_1e-16_ohm_m2": 49.6, "lowest_plasma_frequency_eV": 1.06, "highest_plasma_frequency_eV": 1.92, "resistivity_times_mean_free_path_along_best_axis_1e-16_ohm_m2": 38.3, "resistivity_times_mean_free_path_along_worst_axis_1e-16_ohm_m2": 94.2}, "structure": {"cell": {"a": 11.905, "b": 6.811, "c": 8.158, "beta": 135.38}, "sites": [["Mn", "4g", 0, 0.2703, 0], ["Mn", "4i", 0.2663, 0, 0.0207], ["Pd", "2c", 0, 0, 0.5], ["S", "4i", 0.0127, 0, 0.2018], ["S", "4i", 0.4619, 0, 0.7503], ["S", "8j", 0.2153, 0.2436, 0.7635]], "relaxed_in": "r²SCAN", "starting_structure": "a calculated one from the Alexandria database"}, "ground_state": {"method": "r²SCAN", "program": "dft", "energy_above_hull_meV_per_atom": 39, "magnetic_order": "antiferromagnetic"}, "notes_on_the_results": {"notes": ["The plasma frequency is 1.92 eV at 9° from c, 1.72 at 9° from the normal to the bc plane and 1.06 along b, with a root mean square of 1.61. On their own k-mesh, these sums have 0.32 states per eV and atom at the Fermi level.", "The resistivity times λ is 38.3 × 10⁻¹⁶ Ω m² at 18° from a, 42.1 at 18° from the normal to the ab plane and 94.2 along b, with a harmonic mean of 49.6.", "The remaining notes are on the crystal's structure and ground state.", "In its magnetic order, a distortion strains the crystal by up to 0.4% and shifts atoms by up to 0.02 Å, which is averaged out in the structure that is given."]}, "run_times": {"this_property": ["r²SCAN single point with band energies, 12 runs (26 atoms, 180 k-points, spin-polarised): from 94 s (bands at 86 k-points) to 5.0 min (bands at 381 k-points) on 16 vCPUs (AMD EPYC), summing to 36 min.", "BoltzTraP2, band interpolation and Boltzmann transport, 4 runs (26 atoms, 14 bands): from 3 s (86 irreducible k-points) to 14 s (1,902 irreducible k-points) on 4 vCPUs, summing to 24 s.", "Together these used 9.5 vCPU-hours."]}}